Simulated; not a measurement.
{"formula": "RhAl", "space_group": "Pm-3m", "property": "relaxed structure and ground state", "method": {"name": "r²SCAN+D3", "program": "dft", "in_general": "The crystal is relaxed with density functional theory in a plane-wave PAW code, using r²SCAN+D3, with spin. That is r²SCAN, a meta-GGA functional, with the D3(BJ) correction for dispersion forces. DFT starts from a learned potential's guess (PET-MAD or PET-OMat) where that lies near the starting structure, and from the starting structure too where the guess goes far. A few collinear magnetic orders are tried wherever a moment survives, and the relaxation keeps the starting symmetry unless such an order lowers it. All this is at 0 K, for perfectly ordered crystals, without zero-point energy, spin–orbit coupling or a Hubbard U. D3 adds an attraction between pairs of atoms, whose strength goes by their elements and their numbers of neighbours. It is used with Becke–Johnson damping and without its three-body term. D4 has one, but its pair terms differ too, since they depend on charges and have other fitted numbers. In the binding between layers, chains or molecules, that difference outweighed the triples in about half of 38 crystals that we compared. For some elements the pairs' strength can change abruptly with the number of neighbours, which put steps of up to 75 meV per atom in the energies of their measured crystals as we scaled the cells. Such steps turned up with Cr, Mn, Fe, Co, Ni, Ge, Mo, Tc, Ru, Pd, In, Sn, W, Re, Tl and Pb, though seldom with some of them."}, "values": {"volume_Å3_per_atom": 13.01, "density_g_per_cm3": 8.29, "formation_energy_eV_per_atom": -1.185, "band_gap_eV": 0.0, "magnetic_order": "none"}, "structure": {"cell": {"a": 2.963}, "sites": [["Rh", "1a", 0, 0, 0], ["Al", "1b", 0.5, 0.5, 0.5]], "relaxed_in": "r²SCAN+D3", "starting_structure": "a calculated one from the Materials Project", "before_relaxation": {"space_group": "Pm-3m", "cell": {"a": 2.977}, "sites": [["Rh", "1a", 0, 0, 0], ["Al", "1b", 0.5, 0.5, 0.5]]}}, "notes_on_the_results": {"notes": ["Relaxed RhAl: space group Pm-3m, 2 atoms in the primitive cell, 13.01 Å³ per atom, 8.29 g/cm³", "Neighbours: Rh has 8 Al at 2.57 Å and 6 Rh at 2.96 Å. Al has 8 Rh at 2.57 Å and 6 Al at 2.96 Å.", "Formation energy: −1.185 eV per atom, from fcc Rh (space group Fm-3m) and fcc Al (space group Fm-3m).", "Magnetism: no moments. No lower state came from starting with parallel spins.", "Band gap (r²SCAN+D3): none, so it is a metal. The density of states at the Fermi level, averaged over about 0.1 eV, is 0.21 per eV per atom."]}, "run_times": {"this_calculation": ["r²SCAN+D3 single point, 4 runs (2 atoms): from 4 s (500 k-points, spin-polarised) to 6 s (2,048 k-points, spin-polarised, light settings) on 4 vCPUs (AMD EPYC), summing to 19 s.", "r²SCAN+D3 relaxation, 2 runs (2 atoms): 6 s (3,456 k-points, 5 steps) and 9 s (8,788 k-points, 4 steps) on 4 vCPUs (AMD EPYC).", "r²SCAN+D3 single point with band energies (2 atoms, 13×13×13 k-mesh, bands at 288 k-points): 7 s on 4 vCPUs (AMD EPYC).", "s-dftd3, D3 dispersion energies at several volumes (2 atoms): 1 s on 4 vCPUs (AMD EPYC).", "Together these used 2.8 vCPU-minutes."]}}